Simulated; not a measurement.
{"title": "On amorphous AlOF, Hhfac hands one hfac to one Al atom, and leaves with one of the surface's halogen atoms", "sort": "barrier of a ligand exchange", "process": "A model of a step in thermal atomic layer etching. Materials and reagents are varied systematically, so this pair needn't be a known or workable etch.", "equation": "F* + Hhfac → hfac* + HF", "notation": "A star marks what is bound to the surface. Each gas is the one written molecule, though some would condense or form dimers, as those of Al and Ga do strongly. hfac is hexafluoroacetylacetonate.", "surface": "amorphous AlOF. The reacting atom is one of the top Al atoms, chosen for its bonds to F. It starts with 4 F and 2 O as neighbours, of which 1 F is terminal. Only paths that hand the ligand to that atom were searched. A deeper search found a form 0.21 eV lower in r²SCAN+rVV10, from which no path was sought.", "series": [{"series": "On fluorides and fluorinated surfaces, Hhfac hands one hfac to a metal atom, and leaves with one of the surface's halogen atoms", "what_changes": "the surface", "here": "amorphous AlOF"}, {"series": "On amorphous AlOF, HL hands one L to one Al atom, and leaves with one of the surface's halogen atoms", "what_changes": "the ligand L", "here": "hfac"}], "method": {"slab": "The slab is the lowest of 16 melts that were quenched within about 25 ps by the learned potential PET-MAD with D3(BJ). Both its sides were relaxed in r²SCAN+rVV10 before its lowest atoms were held. For this record DFT relaxed all but the 50 held atoms of the slab's 108 (Al₃₆O₃₆F₃₆), in a periodic cell of 11.80 by 11.80 Å at 90° (1.39 nm²) that is 27.5 Å high.", "dft": "Plane-wave PAW DFT, with a cutoff of 570 eV (around which the plane waves fade out), the Γ point alone, Gaussian smearing of 0.02 eV and a dipole correction. Each gas is one molecule in a box, at the same cutoff. Structures were converged on r²SCAN+rVV10's own forces, to 0.03 eV/Å unless a doubt says otherwise, by our optimiser, in which a learned potential only chooses the next point. Each energy is then a single point with a search for lower electronic states, magnetic ones included. The values in HSE06-D3(BJ), rev-vdW-DF2, RPBE and ωB97M-V are such single points on r²SCAN+rVV10's structures, and not those methods' own minima or saddles. RPBE has no dispersion term, so can put a state that dispersion binds, as it does a large adsorbed molecule, far too high.", "search": "Paths were searched with the potential PET-MAD (PET-MAD-S 1.6, learned from r²SCAN without spin), with D3(BJ) added. From 30 choices of reacting atoms it relaxed 303 poses with the bonds half made, tried to climb from 57 of them to saddles, and drove the bonds from 30 other starts, and found 20 paths, repeats included. The choices were of these sorts: H goes to a terminal F of the same Al atom; H goes to a bridging F of the same Al atom; H goes to a terminal F that isn't bonded to that Al atom; H goes to a bridging F that isn't bonded to that Al atom. 4 of the lowest paths were then tried in the DFT run that was kept. A path, or another reaction altogether, may exist. Where a path's products lie above its saddle, it was ranked mostly by their energy in the potential. DFT relaxed the adsorbed complex from a given start, which was adapted from a like gas's structure on this face.", "warnings": "The optimiser's points go through the program's interface for dynamics, which can warn of a trajectory's energy whenever the search jumps to an unrelated structure. A real change of electronic state at a given structure shows against its single point, and is then listed as a doubt."}, "known_errors": ["This sort missed our check against the temperatures at which chlorosilanes begin to exchange Cl for F on fluoride powders, which tests only an order. Over 14 cases, the path's highest point over the free reagent in r²SCAN+rVV10 put 16 of 22 like pairs (73%) in the measured order, where the mark was 75% and chance gives 50%. No other reagent or sort of surface was tested. Si(CH₃)₄, which doesn't react, lay above SiCl₄ on 5 of the 5 fluorides that have both values, where the mark was 5 of 6. No single step's measured barrier was found.", "A search with twice the effort and another seed led DFT to a highest saddle or a product over 0.1 eV lower in 8 of 28 repeated cases (by up to 1.19 eV), and to another sort of outcome in 3. On bare oxides alone, it found a lower one in 4 of 7. A finer k-mesh changed 14 cases' energies by 0.003 eV on average (0.4% of their mean size), and by at most 0.01.", "Molecules and crystals passed our check of the changes between like cases, against measured or tabulated enthalpies, which include the vibrations that these energies lack. r²SCAN+rVV10's mean errors, with their shares of the enthalpies' mean size, were 0.17 eV (5%) for 19 sublimations of halides, 0.10 eV (9%) for 13 gaseous dimers and adducts, 0.31 eV (33%) for 9 gas reactions that each exchange two to four F for Cl (half of it from InF₃ alone) and 0.33 eV (35%) for 4 reactions that form gaseous acetylacetonates. In the first two groups its values mostly lie above the enthalpies. On r²SCAN+rVV10's structures the four shares were 4, 8, 50 and 52% in HSE06-D3(BJ); 11, 10, 39 and 46% in rev-vdW-DF2; 43, 42, 41 and 53% in RPBE; 4, 5, 35 and 24% in ωB97M-V.", "Energies are electronic ones, extrapolated to no smearing, with no zero-point, thermal or entropy terms and no spin–orbit coupling. They hold for this slab and coverage, and the slab's size wasn't varied for this case.", "No deeper bound state was searched for in this case."], "doubts": ["An amorphous surface has many unlike sites, and this is one site of one small model.", "Some of these results are doubtful; see the notes after them."], "reacting_bonds": {"where_the_product's_search_began": "H goes to a terminal F of the same Al atom", "bonds_to_form": ["O122–Al1", "H109–F51"], "bonds_to_break": ["H109–O122"], "bonds_free_to_break_or_stay": ["F51–Al1"]}, "outcome": "No path for this step was found, so the barrier is unknown. The search ended thus: “The search hadn't ended after 540 DFT calculations.” The product is the lowest that a separate search with the potential found, relaxed by DFT.", "values": [{"quantity": "barrier", "definition": "No path was found.", "eV": null}, {"quantity": "adsorption energy", "definition": "The energy of the adsorbed complex less that of the reactants apart. It's negative where the gas binds, before it reacts. The whole face wasn't searched.", "eV": {"r²SCAN+rVV10": -1.78, "HSE06-D3(BJ)": -1.59, "rev-vdW-DF2": -1.57, "RPBE": -0.76, "ωB97M-V": -1.7}, "agreement": "The slab's 4 methods with dispersion agree on the sign, and span 0.21 eV, or 12% of r²SCAN+rVV10's value. RPBE, without dispersion, has the same sign as r²SCAN+rVV10."}, {"quantity": "reaction energy", "definition": "The energy of the products apart less that of the reactants apart. It's negative where the step releases energy.", "eV": {"HSE06-D3(BJ)": -0.02, "rev-vdW-DF2": 0.23, "RPBE": 1.49}}, {"quantity": "reaction energy once the surface has settled", "definition": "The same equation's energy, with the surface after in the lowest form that a separate search found for the ligand on that atom. It was relaxed by DFT, at a cutoff of 570 eV throughout, and no path to it was calculated. This record's doubts don't cover that form. It counts from the lower form of the starting surface, and not from the path's own. In that form, 1 of the surface's own O has changed site. That state's energy includes this, on which the methods can differ much. Any moves count from a rebuilt surface, 0.21 eV below the prepared one in r²SCAN+rVV10, in which the Al atom has 4 F and 2 O as neighbours. An O and an F have also traded sites about 5 Å from that atom, which gives 0.05 eV of that gain.", "eV": {"r²SCAN+rVV10": -0.29, "rev-vdW-DF2": -0.15, "RPBE": 0.76, "HSE06-D3(BJ)": -0.19, "ωB97M-V": -0.33}, "agreement": "The slab's 4 methods with dispersion agree on the sign, and span 0.18 eV, or 62% of r²SCAN+rVV10's value. RPBE, without dispersion, has the opposite sign to r²SCAN+rVV10."}], "notes": ["DFT also converged a saddle of a proposed path, at -0.52 eV from the reactants apart, which isn't on the path that is given."], "states": {"about": "All of these are r²SCAN+rVV10's, unless a key names another method. An atom's number is its place in the cell, and a bonded neighbour is any atom within about 1.3 times the sum of the covalent radii, which at a saddle can be a mere contact. Energies count from the surface before the step, with any arriving gas far away. Stiff vibrations are the harmonic ones above 1300 cm⁻¹, of the atoms around the reacting bonds alone. A slab's gap and edges are those of the whole thin slab at its k-points, surface states and underside included, so they aren't the material's own. Where a molecule has no bound empty level, its LUMO is a state of its box. The dipole is the whole cell's, and is positive where its positive end is on top.", "in_order": [{"state": "the surface before the step", "is": "a minimum", "lengths_Å": {"F51–Al1": 1.69}, "bonded_neighbours_Å": {"Al1": "F51 1.69, F59 1.93, F38 1.98, F57 2.08, O92 1.82, O83 1.91", "F51": "Al1 1.69"}, "bader_charges_e": {"Al1": 2.63, "F51": -0.89}, "gap_eV": {"r²SCAN+rVV10": 4.65, "HSE06-D3(BJ)": 5.74}, "band_edges_from_the_vacuum_eV": {"r²SCAN+rVV10": {"highest_filled": -7.95, "lowest_empty": -3.31}, "HSE06-D3(BJ)": {"highest_filled": -8.81, "lowest_empty": -3.07}}, "dipole_e_Å": -0.02}, {"state": "the arriving gas", "is": "a molecule of C₅H₂O₂F₆", "lengths_Å": {"H109–O122": 1.01}, "stiff_vibrations_per_cm": [1419, 1541, 2887], "bonded_neighbours_Å": {"H109": "O122 1.01", "O122": "H109 1.01, C117 1.31"}, "bader_charges_e": {"H109": 0.65, "O122": -1.16}, "homo_lumo_gap_eV": {"r²SCAN+rVV10": 3.76, "HSE06-D3(BJ)": 4.67}}, {"state": "the adsorbed complex", "is": "a minimum off the path, the lowest that was found with the gas whole, which may lie at another site", "energy_eV": -1.78, "lengths_Å": {"H109–O122": 1.02, "O110–Al35": 1.81, "H109–F63": 1.48}, "stiff_vibrations_per_cm": [1417, 1558, 2814], "bonded_neighbours_Å": {"Al35": "F41 1.80, F37 1.83, O104 1.80, O110 1.81, O102 1.83", "F63": "Al26 1.71", "H109": "O122 1.02", "O110": "C111 1.26, Al35 1.81", "O122": "H109 1.02, C117 1.28"}, "bader_charges_e": {"Al35": 2.62, "F63": -0.85, "H109": 0.69, "O110": -1.33, "O122": -1.17, "sum over the atoms from the gas": 0.0}, "gap_eV": {"r²SCAN+rVV10": 2.14, "HSE06-D3(BJ)": 3.31}, "dipole_e_Å": 0.86, "other_bonds_since_the_reactants": "Al17–F54 and Al35–O110 formed, and Al35–F54 parted"}, {"state": "the surface after the step", "is": "a minimum", "lengths_Å": {"O122–Al1": 1.78}, "stiff_vibrations_per_cm": [1527], "bonded_neighbours_Å": {"Al1": "O122 1.78, O92 1.80, O83 1.91, F59 1.91, F38 1.92, F57 2.04", "O122": "C117 1.28, Al1 1.78"}, "bader_charges_e": {"Al1": 2.63, "O122": -1.36}, "gap_eV": {"r²SCAN+rVV10": 3.21, "HSE06-D3(BJ)": 4.27}, "band_edges_from_the_vacuum_eV": {"r²SCAN+rVV10": {"highest_filled": -7.47, "lowest_empty": -4.26}, "HSE06-D3(BJ)": {"highest_filled": -8.18, "lowest_empty": -3.91}}, "dipole_e_Å": 0.33, "other_bonds_since_the_reactants": "Al29–O110 formed"}, {"state": "the leaving gas", "is": "a molecule of HF", "lengths_Å": {"H109–F51": 0.92}, "stiff_vibrations_per_cm": [4093], "bonded_neighbours_Å": {"F51": "H109 0.92", "H109": "F51 0.92"}, "bader_charges_e": {"F51": -0.72, "H109": 0.72}, "homo_lumo_gap_eV": {"r²SCAN+rVV10": 9.74, "HSE06-D3(BJ)": 10.74}}]}, "structures": {"about": "Positions in Å of the reacting groups and the atoms that hold them, with the vacuum along +z. The minima and saddles are r²SCAN+rVV10's. The slab is periodic in its plane, so two bonded atoms may be printed a cell apart.", "the surface before the step": "Al1 8.34 4.42 13.28; Al29 10.60 0.24 12.89; F38 10.29 4.73 13.23; F51 8.61 2.92 14.00; F57 8.65 5.92 14.68; F59 6.55 4.73 13.94; O83 7.48 3.70 11.73; O92 8.26 5.95 12.30", "the surface after the step": "Al1 8.31 4.54 13.36; Al29 10.54 0.36 13.06; F38 10.22 4.68 13.17; F57 8.71 6.07 14.66; F59 6.50 4.78 13.93; O83 7.53 3.69 11.84; O92 8.21 5.99 12.30; O110 10.36 1.33 14.62; C111 10.24 1.39 15.86; C112 10.52 0.12 16.71; F113 11.61 0.28 17.45; F114 9.49 -0.11 17.54; F115 10.65 -0.95 15.92; C116 9.78 2.51 16.56; C117 8.94 3.42 15.96; C118 8.25 4.40 16.94; F119 9.07 5.41 17.25; F120 7.11 4.89 16.45; F121 7.94 3.77 18.09; O122 8.62 3.43 14.73; H123 9.83 2.49 17.64"}, "notes_on_the_results": {"doubts": ["By the adsorbed complex, Al17–F54 formed too. The equation doesn't show that, and the energies include it."]}, "run_times": ["search for a molecule's low forms with the learned potential OrbMol-v2, 2 runs (2 to 15 atoms): 16 to 82 s each on 8 vCPUs (AMD EPYC).", "search for the step's paths with the learned potential PET-MAD and D3(BJ), 2 runs (123 atoms): 6,579 to 8,356 s each on 16 vCPUs (AMD EPYC, Intel Xeon).", "r²SCAN+rVV10 relaxation, with the learned potential PET-MAD choosing the steps, 22 runs (108 to 123 atoms): 36 to 349 s each on 16 vCPUs (AMD EPYC, AMD EPYC 9755, Intel Xeon, Intel Xeon 6975P-C).", "r²SCAN+rVV10 single point, with a search for lower electronic states, 22 runs (108 to 123 atoms): 53 to 325 s each on 16 vCPUs (AMD EPYC, AMD EPYC 9755, Intel Xeon).", "r²SCAN+rVV10 relaxation of a molecule in the DFT code, with the learned potential PET-MAD choosing the steps, 3 runs (2 to 15 atoms): 15 to 44 s each on 8 vCPUs (AMD EPYC, Intel Xeon).", "r²SCAN+rVV10 single point of a molecule in the DFT code, with a search for lower electronic states, 4 runs (2 to 15 atoms): 13 to 38 s each on 8 vCPUs (AMD EPYC).", "r²SCAN+rVV10 search for saddles and their ends in the DFT code, with the learned potential PET-MAD choosing the steps, 2 runs (123 atoms): 10,200 to 14,949 s each on 16 vCPUs (Intel Xeon).", "search for the lowest product with the learned potential PET-MAD and D3(BJ) (123 atoms): 556 s on 16 vCPUs (AMD EPYC).", "rev-vdW-DF2 single point of a molecule in the DFT code, with a search for lower electronic states, 3 runs (2 to 15 atoms): 14 to 22 s each on 8 vCPUs (AMD EPYC).", "RPBE single point of a molecule in the DFT code, with a search for lower electronic states, 3 runs (2 to 15 atoms): 9 to 12 s each on 8 vCPUs (AMD EPYC).", "HSE06-D3(BJ) single point of a molecule in the DFT code, with a search for lower electronic states, 2 runs (15 atoms): 17 to 19 s each on one H200.", "ωB97M-V single point of a molecule in the DFT code, with a search for lower electronic states, 2 runs (15 atoms): 18 to 22 s each on one H200.", "HSE06-D3(BJ) single point of a molecule in the DFT code, with a search for lower electronic states, 2 runs (2 atoms): 15 to 19 s each on 8 vCPUs (AMD EPYC).", "ωB97M-V single point of a molecule in the DFT code, with a search for lower electronic states, 2 runs (2 atoms): 40 to 66 s each on 8 vCPUs (AMD EPYC).", "rev-vdW-DF2 single point, with a search for lower electronic states, 7 runs (108 to 123 atoms): 43 to 108 s each on 16 vCPUs (AMD EPYC, AMD EPYC 9755, Intel Xeon).", "RPBE single point, with a search for lower electronic states, 7 runs (108 to 123 atoms): 22 to 76 s each on 16 vCPUs (AMD EPYC, AMD EPYC 9755, Intel Xeon).", "HSE06-D3(BJ) single point, with a search for lower electronic states (108 atoms): 13 s on one H200.", "ωB97M-V single point, with a search for lower electronic states (108 atoms): 27 s on one H200.", "HSE06-D3(BJ) single point, with a search for lower electronic states, 5 runs (108 to 123 atoms): 13 to 20 s each on one H100.", "ωB97M-V single point, with a search for lower electronic states, 5 runs (108 to 123 atoms): 28 to 41 s each on one H100.", "r²SCAN+rVV10 force constants by finite differences in the DFT code, 5 runs (108 to 123 atoms): 540 to 1,295 s each on 16 vCPUs (AMD EPYC 9755, Intel Xeon, Intel Xeon 6975P-C).", "r²SCAN+rVV10 force constants by finite differences in the DFT code, 2 runs (2 to 15 atoms): 43 to 98 s each on 8 vCPUs (AMD EPYC, Intel Xeon).", "search for low forms with the learned potential PET-MAD and D3(BJ), 5 runs (104 to 121 atoms): 1,433 to 4,545 s each on 16 vCPUs (AMD EPYC, Intel Xeon).", "search for low forms with the learned potential PET-MAD and D3(BJ) (108 atoms): 3,454 s on 32 vCPUs (AMD EPYC).", "HSE06-D3(BJ) single point, with a search for lower electronic states (121 atoms): 215 s on 16 vCPUs (AMD EPYC).", "ωB97M-V single point, with a search for lower electronic states (121 atoms): 851 s on 16 vCPUs (Intel Xeon).", "r²SCAN+rVV10 relaxation of a molecule in the DFT code, with the learned potential OrbMol-v2 choosing the steps, 2 runs (2 to 15 atoms): 12 to 27 s each on 16 vCPUs (AMD EPYC).", "r²SCAN+rVV10 single point of a molecule in the DFT code, with a search for lower electronic states (15 atoms): 29 s on 16 vCPUs (AMD EPYC).", "rev-vdW-DF2 single point of a molecule in the DFT code, with a search for lower electronic states (15 atoms): 20 s on 16 vCPUs (AMD EPYC).", "RPBE single point of a molecule in the DFT code, with a search for lower electronic states (15 atoms): 13 s on 16 vCPUs (AMD EPYC)."]}